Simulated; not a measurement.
{"formula": "LiAgBaF6", "space_group": "P312", "property": "altermagnetism and spin splitting", "method": {"name": "r²SCAN", "program": "dft", "known_error": "Its classing of a given order agreed with a second analysis for all 137 antiferromagnets in our tests, so it is as sure as the calculated order and structure."}, "notes": ["These values belong to the calculated collinear order, which may well not be the real one, and another order would have others.", "The remaining notes are on the crystal's structure and ground state.", "r²SCAN can choose the wrong magnetic order, or give one to a crystal that really has none."], "caution": "The crystal's structure or ground state is in some doubt; see the notes after the results.", "values": {"is_altermagnet": false, "largest_spin_moment_within_a_sphere_μB": 0.96}, "structure": {"cell": {"a": 5.381, "c": 5.642}, "sites": [["Li", "1a", 0, 0, 0], ["Ag", "1c", "1/3", "2/3", 0], ["Ba", "1f", "2/3", "1/3", 0.5], ["F", "6l", 0.037, 0.3285, 0.206]], "relaxed_in": "r²SCAN", "starting_structure": "a calculated one from the Alexandria database"}, "ground_state": {"method": "r²SCAN", "program": "dft", "energy_above_hull_meV_per_atom": 50, "magnetic_order": "antiferromagnetic"}, "notes_on_the_results": {"notes": ["In the calculated order, spins are opposed in 2/3 of the Ag–Ag pairs at 5.38 Å and in none at 5.64 Å. The real crystal's pattern can be another.", "It isn't an altermagnet, since a translation takes one spin's atoms to the other's, which makes the two spins' bands the same at every k-point. None of the orders that were searched is one.", "The remaining notes are on the crystal's structure and ground state.", "Without a U, the gap in r²SCAN of a compound with moments on an open d shell can be several times too narrow."]}}